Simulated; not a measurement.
{"formula": "RhCuSi", "space_group": "P4/nmm", "property": "plasma frequency and Fermi velocity", "method": {"name": "r²SCAN", "program": "The DFT code and BoltzTraP2 26.3.1", "known_error": "In our tests on 28 metals, its plasma frequencies missed the measured ones by 13% in the median and were mostly too high, most of all in the magnets Fe and FeSn, at 1.7 and 2.6 times the measured."}, "notes": ["BoltzTraP2 interpolated the bands from 252 irreducible k-points. The sums over the Fermi surface are at 300 K, without spin–orbit coupling. The plasma frequency is Drude's, unscreened. All electrons are taken to have one mean free path λ, which isn't calculated. Correlations that make electrons heavier are left out."], "structure": {"origin_choice": 2, "cell": {"a": 3.49, "c": 6.179}, "sites": [["Rh", "2c", 0.25, 0.25, 0.3514], ["Cu", "2a", 0.75, 0.25, 0], ["Si", "2c", 0.25, 0.25, 0.7266]], "relaxed_in": "r²SCAN", "starting_structure": "a calculated one from the Alexandria database"}, "values": {"plasma_frequency_eV": 4.05, "rms_fermi_velocity_1e5_m_per_s": 7.92, "resistivity_times_mean_free_path_1e-16_ohm_m2": 25.0, "lowest_plasma_frequency_eV": 3.43, "highest_plasma_frequency_eV": 4.33, "resistivity_times_mean_free_path_along_best_axis_1e-16_ohm_m2": 22.5, "resistivity_times_mean_free_path_along_worst_axis_1e-16_ohm_m2": 32.3}, "ground_state": {"method": "r²SCAN", "program": "dft", "energy_above_hull_meV_per_atom": 35, "magnetic_order": "none"}, "notes_on_the_results": {"notes": ["The plasma frequency is 4.33 eV in the ab plane and 3.43 along c, with a root mean square of 4.05. On their own k-mesh, these sums have 0.13 states per eV and atom at the Fermi level.", "The resistivity times λ is 22.5 × 10⁻¹⁶ Ω m² in the ab plane and 32.3 along c, with a harmonic mean of 25.0."]}, "run_times": {"this_property": ["r²SCAN single point with band energies, 3 runs (6 atoms, 576 k-points): from 13 s (bands at 105 k-points) to 22 s (bands at 252 k-points) on 4 vCPUs (AMD EPYC), summing to 51 s.", "BoltzTraP2, band interpolation and Boltzmann transport, 2 runs (6 atoms): 7 s (2 bands, 105 irreducible k-points) and 8 s (3 bands, 252 irreducible k-points) on 4 vCPUs (AMD EPYC).", "Together these used 4.4 vCPU-minutes."]}}